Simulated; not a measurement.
{"defect": "Al in place of Si", "place": "1.6 Å into the amorphous SiO₂ from interface 2, Si(001) under SiO₂", "stack": "SiO₂ on Si(001) (model 3)", "series": ["an impurity on one Si site of amorphous SiO₂ (at atom Si120) in a stack of SiO₂ on Si(001) (model 3), by its element"], "model": "The clean cell has 208 atoms and is 10.9 × 10.9 Å in the plane. It repeats 18 Å of Si and 12 Å of amorphous SiO₂, with no vacuum. In the plane the Si has r²SCAN's lattice constant (a = 5.444 Å). The film is one small, fully bonded network of about 2.2 g/cm³, which stands in for the glass. The channel's atoms with one, two and three bonds to O number 2, 5 and 2 at interface 1, and 2, 5 and 0 at interface 2. The cell is one of 48 networks that were annealed by switching bonds under a model of springs, with six H atoms on chosen sorts of site. The learned potential PET-MAD relaxed the lowest, and r²SCAN chose among eight for a low energy, a clean gap, a small field in the channel and a usual density. The cell was aged until 47 anneals and pushes with PET-MAD proposed nothing that r²SCAN put 0.01 eV lower. r²SCAN then relaxed its atoms and its period. A real interface has many local structures, and this is only one. The disorder of so small a cell leaves a built-in field of about 0.5 V/nm in the film, in HSE06, which shifts its levels with depth.", "method": "Plane-wave PAW DFT in our DFT code, with waves that fade out about a cutoff of 510 eV and end at 561, the one k-point (¼, ¼, ¼) and 0.01 eV of Gaussian smearing. The meta-GGA r²SCAN and the screened hybrid HSE06 each relaxed all the atoms, at a fixed lattice. The learned potential PET-MAD, which knows no charge, relaxed 46 starts near this site and proposed 10 forms. Rough neutral single points, and then the relaxed states' orbitals, suggested which charges could be stable with the Fermi level between about -1.6 and 2.7 eV on HSE06's scale below. No charge past ±4 was tried, nor past ±2 in a cell that differs from the clean one only by an O atom or an added H. r²SCAN relaxed the likeliest forms, and some that were built by rule, with the charge 0 or −1. In each charge that it held, it also relaxed any new form among the lowest two that another learned potential found from those forms and 32 or more distortions. That search had two rounds, whose starts and forms are counted together, repeats included. The second had more and other distortions, and handed up to twice as many forms to r²SCAN. HSE06 relaxed the lowest of them and further starts, with the charge 0 or −1. Each charge's lowest state was then solved again, in every functional, with a free spin and a search for lower electronic states. A charge counts only if it stays at the defect. Its periodic images are removed by this study's own solution of Komsa and Pasquarello's model, with a Gaussian charge and a fitted dipole between layers of calculated permittivity, lined up at the far atoms. As a check, HSE06 relaxed each state again in a cell of twice the area, without that search. A layer's band edges are calculated apart, in the same functional on a k-mesh, and lined up by the potential at its inner atoms. They are the bulk material's, and lack a thin layer's confinement, though a monolayer's are those of the lone sheet. A crystal's have r²SCAN's shift from spin–orbit coupling, which nothing else has, and a glass's lie in the tails of its bands. No energy has vibrations or temperature.", "known_errors": "Against 10 measured levels of dangling bonds at Si and SiC under SiO₂, HSE06 was 0.58 eV off on average (28% of the gap). That failed our check, as it did no better between like cases than predicting no change. On Si its +1/0 levels were on average 0.31 eV too low (28%), and its 0/−1 levels 0.13 eV too high (12%). On SiC those of a C adatom over a second-layer C, which may not be the measured centre, were 2.01 eV too high (62%). Against 46 measured levels of main-group defects in bulk crystals, placed in the middle of such stacks' channels, HSE06 gave a value for 43, and was 0.13 eV off on average (7% of the gap). That missed our marks, but beat predicting no change between like cases. Against 24 measured levels of transition metals placed likewise, HSE06 was 0.18 eV off on average (13% of the gap). That passed our check. Against 9 measured levels in insulators, which are less surely assigned, HSE06 gave a value for 7, and was 0.54 eV off on average (8% of the insulator's calculated gap), mostly too low. That missed our marks, but beat predicting no change between like cases. Against 36 measured valence offsets at insulators, HSE06 was 0.73 eV off on average (36% of their size), mostly too low. That missed our marks, but beat predicting no change between like cases. HSE06's isotropic hyperfine couplings were a median of 22% from 9 measured ones. That missed our marks, but beat predicting no change between like cases. This stack's HSE06 barrier for holes from Si into amorphous SiO₂, as a mean over its interfaces, is 0.69 eV (15%) under the median of 4 laboratories' measurements. This stack's HSE06 barrier for electrons from the valence edge of Si into amorphous SiO₂, as a mean over its interfaces, is 0.55 eV (13%) under the median of 2 laboratories' measurements. A 4×4 k-mesh moved r²SCAN's formation energies of seven defects by up to 0.03 eV (about 1%) in a stack on Si that is 12 Å wide, and a Si vacancy's by 0.18 eV (about 5%) in one of 11 Å. The search for forms had one round unless the method says two, and it can miss a lower one, above all in a glass. After one round, a harder search put some charge over 0.1 eV lower in r²SCAN in 18 of 70 random defects, by 0.55 eV on average (19% of those formation energies) and up to 1.3. After two, a third round did so in 8 of 50 others, by 0.47 eV on average (23% of those formation energies) and up to 1.0. A state with fewer than two unpaired electrons had our DFT code's light search for lower electronic states, and its standard one lowered none of 180 such states. In 139 defects, VASP's r²SCAN levels on the same structures differed by 0.02 eV on average (0.8% of the first layer's HSE06 gap).", "notes": ["None of the other charges that were tried gave HSE06 a deep level in that range. This cell can't show a shallow level.", "The defect may have further levels in its own layer's wider gap, since a charge whose orbital lies in the bands of Si can't be kept on it here."], "conventions": "Edges, levels and orbitals count from each functional's own valence edge of Si, where that layer comes nearest to the defect. A formation energy has the Fermi level there, and exchanges atoms with fcc Al and Si. A solid element has its r²SCAN structure, a dense k-mesh, and no spin unless it's Cr, Mn, Fe, Co or Ni. A hybrid's energy for a metal is a doubtful zero, as the program often warned there of an unstable state, and its search lowered Co and Ni by 0.1 to 0.3 eV an atom. Atoms keep their numbers in the clean stack. The near atoms' places count from the defect's centre, with z across the layers. Each is at its periodic image nearest that, so a bond may cross the cell's edge. An IAO charge is an atom's charge in our DFT code's intrinsic atomic orbitals.", "the_site_in_the_clean_stack_in_HSE06": {"atoms": [{"atom": "Si120", "bonds_angstrom": ["O 1.610", "O 1.619", "O 1.620", "O 1.626"], "bond_angles_degrees": [105.9, 108.1, 110.3, 110.3, 111.0, 111.3], "iao_charge": 1.83}]}, "band_edges_eV": {"HSE06": {"Si": {"valence": 0.0, "conduction": 1.13}, "amorphous SiO₂": {"valence": -4.05, "conduction": 3.42}}, "HISS": {"Si": {"valence": 0.0, "conduction": 1.41}, "amorphous SiO₂": {"valence": -4.54, "conduction": 4.0}}, "TASK": {"Si": {"valence": 0.0, "conduction": 1.0}, "amorphous SiO₂": {"valence": -3.81, "conduction": 4.68}}, "r²SCAN": {"Si": {"valence": 0.0, "conduction": 0.76}, "amorphous SiO₂": {"valence": -3.45, "conduction": 2.91}}, "G₀W₀ from HSE06, in the bulk crystal, on HSE06's scale, with no like correction to the defect's levels": {"known_error": "G₀W₀'s edges aren't shown to be better than the hybrids'. It has no vertex terms or vibrations, its gap of Si is 1.41 eV, or 26% over the 1.12 measured at room temperature, and a start from r²SCAN made seven crystals' gaps 6 to 15% narrower.", "Si": {"valence": -0.55, "conduction": 0.86}}}, "lowest held charges as the Fermi level rises through the gap of Si": {"HSE06": ["−1"], "HISS": ["−1"], "TASK": ["−1"], "r²SCAN": ["−1"]}, "charge_states": [{"charge": "−1", "formation_energy_eV": {"HSE06": 0.29, "HISS": 0.46, "r²SCAN": -0.1}, "in_HSE06": {"net_spin_moment_mu_B": 0, "atoms": [{"atom": "Al209", "bonds_angstrom": {"O155": 1.726, "O170": 1.734, "O161": 1.744, "O202": 1.745}, "bond_angles_degrees": [104.0, 107.8, 110.0, 110.7, 111.0, 113.3], "iao_charge": 1.38}], "new_bonds_angstrom": {"O155–Al209": 1.73, "O161–Al209": 1.74, "O170–Al209": 1.73, "O202–Al209": 1.75}, "largest_move_of_a_host_atom_angstrom": {"within 5 Å": 0.23, "beyond": 0.15}, "included_correction_for_periodic_images_eV": 0.11, "near_atoms_angstrom": {"Al209": [0.0, 0.0, 0.0], "O155": [1.1, 0.76, 1.1], "O170": [0.85, -1.04, -1.09], "O161": [-1.15, -0.97, 0.88], "O202": [-0.79, 1.34, -0.79], "Si133": [-1.62, 2.63, -0.43], "Si140": [0.76, -1.62, -2.56], "Si4": [-1.71, -1.66, 2.19], "Si5": [1.64, 1.53, 2.36], "O187": [-1.74, 2.92, 1.17], "O143": [-0.7, -2.34, -2.81], "O163": [1.07, -0.39, -3.61], "O178": [-3.13, 2.45, -1.01], "O185": [3.81, -1.38, 0.8], "O151": [-2.91, -2.7, -1.44], "H113": [-3.36, -0.48, -2.6], "H110": [1.59, -3.85, 0.96]}}, "change of HSE06's formation energy in a cell of twice the area, eV": 0.02}], "to_add_to_HSE06's_formation_energies_eV": {"with Si from amorphous SiO₂ that is in equilibrium with the element O": -8.58}, "charges_tried_and_not_held": {"HSE06": {"0": "a hole lay in the stack's own filled states, wholly or in part"}, "r²SCAN": {"0": "a hole lay in the stack's own filled states, wholly or in part"}}, "agreement_of_the_functionals": {"formation_energies_of_one_sign": "0 of 1"}, "run_times": ["r²SCAN relaxation in our DFT code (208 atoms): 37 s on 16 vCPUs (AMD EPYC).", "search of the defect's forms with the learned potential PET-MAD, 2 runs (208 atoms): 134 to 333 s each on 16 vCPUs (AMD EPYC, Intel Xeon).", "r²SCAN single point with a search for lower states in our DFT code (208 atoms): 67 s on 16 vCPUs (AMD EPYC).", "r²SCAN rough single points on the proposed forms in our DFT code, 4 runs (208 atoms): 20 to 108 s each on 16 vCPUs (AMD EPYC 9755, Intel Xeon).", "r²SCAN relaxation in our DFT code, 7 runs (208 atoms): 10 to 14 s each on one H100.", "relaxations with a learned potential, and not DFT, 2 runs (208 atoms): 7 to 9 s each on one shared H100.", "r²SCAN single point with a search for lower states in our DFT code (208 atoms): 10 s on one H100.", "HSE06 relaxation in our DFT code, 2 runs (208 to 416 atoms): 17 to 32 s each on one H200.", "HSE06 single point with a search for lower states in our DFT code (208 atoms): 27 s on one H200.", "HSE06 relaxation in our DFT code, 3 runs (208 to 416 atoms): 14 to 29 s each on one H100.", "HSE06 single point with a search for lower states in our DFT code (208 atoms): 32 s on one H100.", "HISS single point with a search for lower states in our DFT code (208 atoms): 41 s on one H100.", "HISS single point with a search for lower states in our DFT code (208 atoms): 50 s on one H200.", "TASK single point with a search for lower states in our DFT code (208 atoms): 11 s on one H100.", "TASK single point with a search for lower states in our DFT code (208 atoms): 72 s on 16 vCPUs (AMD EPYC)."]}